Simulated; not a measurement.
{"formula": "Rb2BiSbO4", "space_group": "C2", "property": "Mössbauer parameters", "of": {"nucleus": "121Sb"}, "method": {"name": "r²SCAN", "program": "dft", "known_error": "In our tests its isomer shifts missed 16 measured ones by 0.5 mm/s on average, and its quadrupole couplings missed 83 measured ones of various elements, three of them Sb's, by 10% in the median."}, "notes": ["The parameters are for atoms at rest. Velocities are for the γ ray of 37.13 keV. The coupling is eQVzz, for the ground level's tabulated quadrupole moment Q of −543 mb (Stone, IAEA, INDC(NDS)-0833, 2021).", "The isomer shift is against InSb, from the density at the nucleus by a straight line that is fitted to the measured shifts of 16 sites. In our tests that line put InSb itself at +0.47 mm/s, and not at zero. How well it ranks similar crystals hasn't been tested.", "Spin–orbit coupling is left out, which can move the gradients at and beside Bi and Sb. In our tests it moved some heavy elements' by next to nothing, and Bi's in Bi₂Se₃ by over half."], "values": {"sites": {"Sb": {"isomer_shift_mm_per_s": -0.94, "quadrupole_coupling_mm_per_s": 16.71, "Vzz_1e21_V_per_m2": -38.1, "asymmetry": 0.6, "Vzz_axis": "along b"}}}, "structure": {"cell": {"a": 8.075, "b": 8.71, "c": 5.793, "beta": 123.8}, "sites": [["Rb", "2a", 0, 0, 0], ["Rb", "2b", 0, 0.2743, 0.5], ["Bi", "2a", 0, 0.5456, 0], ["Sb", "2b", 0, 0.734, 0.5], ["O", "4c", 0.1779, 0.5929, 0.4718], ["O", "4c", 0.1781, 0.6985, 0.9531]], "relaxed_in": "r²SCAN", "starting_structure": "a calculated one from the Open Quantum Materials Database"}, "ground_state": {"method": "r²SCAN", "program": "dft", "energy_above_hull_meV_per_atom": 7, "magnetic_order": "none"}, "notes_on_the_results": {"notes": ["By Löwdin's projections, Sb's valence shell holds 1.57 s and 2.12 p electrons, of which the p orbital along the axis of Vzz holds 0.98 electrons, and the two across it 0.57 each on average. These counts move charge from anions to cations, so they compare only between sites with like neighbours, and to about 0.03 electron. In our tests such counts followed large changes of a gradient, but not always those of about 10%. In a few test crystals an s electron was worth about −19 mm/s of shift, and a p electron +1.", "The remaining notes are on the crystal's structure and ground state.", "Without spin–orbit coupling, a wide gap in r²SCAN of an oxide of Bi is typically within about 10% of the measured edge of absorption."]}, "run_times": {"this_property": ["r²SCAN single point with electric field gradients (8 atoms, 252 k-points): 28 s on 4 vCPUs (Intel Xeon).", "r²SCAN single point (8 atoms, 252 k-points): 37 s on 4 vCPUs (Intel Xeon).", "Together these used 4.3 vCPU-minutes."]}}